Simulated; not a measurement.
{"what": "The least recoil energy that knocks F off a surface, as in sputtering and in the ion step of plasma atomic layer etching", "surface": "α-cristobalite SiO₂(101) with 4.9 F per nm²", "kick": "It's given to the F atom, 50° from the outward normal, towards one azimuth that was drawn at random from those with no atom straight ahead.", "series": "Other records change the material, its ending, the modifier, its coverage, the kicked atoms or the angle.", "method": "Born–Oppenheimer molecular dynamics in plane-wave PAW DFT, with r²SCAN in VASP, a cutoff of 400 eV and no dipole correction. It has Γ alone, Gaussian smearing of 0.08 eV, whose free energy it follows, and the PAW files F, H, O and Si.", "search": "The kicked atoms are given one common velocity, and the rest start still, at 0 K. Velocity Verlet moves them on VASP's forces, with no thermostat and a time step that keeps each move under about 0.1 Å. As bonds stretch, the electrons are solved again from spin-polarised starts, and a lower state is taken. A trial near the threshold then goes back to about where that state became the lower. The energy that it still gains is added to the outward motion of the kicked atoms and their ligands. A trial ends once the leading atom has turned back, or has come clear, with whatever it carries, by 2.5 Å more than the covalent radii's sum and at least 4 Å, or by 0.8 Å less once it's over the whole slab and pulled by under 0.2 eV/Å. One that does neither in 1.6 ps or 700 steps, or that nears the slab's next image, counts as not leaving. One that is clear counts as leaving if it has energy to spare. That is its kinetic energy along the normal, less the binding that remains and the numerical drift of the total energy, of which a hot molecule, or one with atoms that weren't kicked, is charged only its rise's share. The binding comes from the slab and the fragment calculated apart, each neutral and as it stands. Kicks are tried until one that takes it off and one that doesn't lie within 6%. That assumes that a stronger kick never does less, which can fail where the atom runs into others or can take them with it. Where that seemed likely, a weaker kick was tried too.", "limits": "This is one site and one direction, and counts only the first flight. What leaves is taken to be neutral, and the electrons stay in their lowest state that was found. Their total spin is free to change, which a real flight may be too quick for, and would then cost more. There are no vibrations, which would spread the threshold, and no spin–orbit coupling, which would lower it for a heavy open-shell atom. It isn't the ion energy at which sputtering begins, since an ion passes on only part of its energy, and that has to be turned outwards.", "check_against_measurements": "Three thresholds in r²SCAN were checked against electron-beam damage. A threshold's largest part is the energy to free an atom, which was checked by 24 elements' cohesive energies, without zero-point or spin–orbit terms. In r²SCAN those are a mean of 0.36 eV (6%) off, and the differences between elements 0.51 eV (25%), of which 94% have the right sign. The three thresholds meet the marks that were set beforehand, and those differences miss theirs, of 20%. Neither check has a surface of this sort, so it's unchecked.", "slab": "F₈H₈O₅₆Si₃₂, over 163 Å². The slab was cut from the bulk crystal, with two sheets of tetrahedra. Its lowest layers are held at the bulk's places, and their cut bonds are capped with H. Its top was annealed with the learned potential PET-MAD-S 1.6, and r²SCAN+rVV10 then chose among several forms. Its lattice is r²SCAN+rVV10's, from our DFT code. Its free atoms were relaxed in r²SCAN in VASP, to a largest force of 0.04 eV/Å.", "threshold_in_r²SCAN": {"eV": 8.66, "between_eV": [8.437, 8.901], "found": "where the spare energy vanishes, by interpolation", "the_F_leaves_just_above_it_as": "F", "ratio_to_the_frozen_removal_energy": 1.23, "note": "After a kick of 8.437 eV, F comes clear, but too slowly along the normal to get away. It then still has 0.6 eV of sideways motion, and wasn't followed further, so it might bounce off, and a kick under this threshold remove it in the end."}, "the_kicked_atoms": {"about": "In r²SCAN, before the kick. Bonds are judged by distance, up to 1.25 times the covalent radii's sum, but none is counted between a compound's cations, and only one for an H on a non-metal. Bader's charges scatter by about 0.1 e between like atoms.", "kicked_mass_Da": 19.0, "depth_of_the_F_under_the_highest_atom_Å": 0.0, "bonds_to_the_rest_Å": {"F–Si": [1.57]}, "Bader_charges_e": {"the_kicked_F": -0.83, "mean_of_the_atoms_that_hold_it": {"Si": 3.24}}, "the_slab's_gap_on_these_k_points_eV": 7.09}, "frozen_removal_energy": {"about": "The energy to take the kicked atoms far away with every atom frozen, theirs and the slab's, as single points on the r²SCAN structure. The slab and the free atoms are each neutral, and each the lowest that a few starting spins led to. The other methods start from r²SCAN's electronic states, and only rVV10 has long-range dispersion. Nothing relaxes, so it's more than a desorption energy.", "eV": {"r²SCAN": 7.06, "r²SCAN+rVV10": 7.1, "PBEsol": 7.38, "RPBE": 6.74, "HSE06": 6.93}, "the_methods": "agree that it costs energy", "spread_eV": 0.64, "spread_%_of_r²SCAN's": 9.1, "moments_in_r²SCAN_μB": {"free F": 1, "the slab that is left": 1.0}}, "trials_in_r²SCAN": [{"kick_eV": 8.437, "outcome": "F comes clear, but would fall back", "after_fs": 134, "steps_calculated": 64, "highest_rise_Å": 2.5, "kinetic_energy_along_the_normal_eV": 0.19, "binding_that_remains_eV": 0.35, "spare_eV": -0.18, "gained_by_changes_of_spin_state_eV": 0.01, "drift_of_the_total_energy_%_of_the_kick": 0.3}, {"kick_eV": 8.901, "outcome": "F leaves", "after_fs": 109, "steps_calculated": 60, "highest_rise_Å": 2.58, "kinetic_energy_along_the_normal_eV": 0.37, "binding_that_remains_eV": 0.18, "spare_eV": 0.19, "gained_by_changes_of_spin_state_eV": 0.03, "drift_of_the_total_energy_%_of_the_kick": 0.0}, {"kick_eV": 9.567, "outcome": "F leaves", "after_fs": 91, "steps_calculated": 60, "highest_rise_Å": 2.63, "kinetic_energy_along_the_normal_eV": 0.56, "binding_that_remains_eV": 0.23, "spare_eV": 0.28, "gained_by_changes_of_spin_state_eV": 0.04, "drift_of_the_total_energy_%_of_the_kick": 0.6}, {"kick_eV": 11.49, "outcome": "F leaves", "after_fs": 66, "steps_calculated": 57, "highest_rise_Å": 2.68, "kinetic_energy_along_the_normal_eV": 1.21, "binding_that_remains_eV": 0.29, "spare_eV": 0.88, "gained_by_changes_of_spin_state_eV": 0.02, "drift_of_the_total_energy_%_of_the_kick": 0.3}, {"kick_eV": 15.84, "outcome": "F leaves", "after_fs": 44, "steps_calculated": 50, "highest_rise_Å": 2.66, "kinetic_energy_along_the_normal_eV": 2.95, "binding_that_remains_eV": 0.24, "spare_eV": 2.67, "gained_by_changes_of_spin_state_eV": 0.16, "drift_of_the_total_energy_%_of_the_kick": 0.3}], "the_slowest_flight_that_left": {"about": "In r²SCAN, after the kick of 8.901 eV. The rise, the kinetic energy and the pull are along the normal, for the centre of mass of the kicked atoms with any ligands that hung on them, less any that have broken away. Their moment is that within the PAW spheres, which hold only part of it.", "columns": ["fs", "rise_Å", "kinetic_energy_eV", "the_cell's_potential_energy_eV", "pull_back_eV_per_Å", "moment_μB"], "rows": [[10.42, 0.54, 1.66, 3.48, 3.71, 0.0], [26.93, 1.03, 0.47, 6.31, 1.12, 0.51], [54.54, 1.54, 0.31, 7.27, -0.15, 0.62], [78.94, 2.0, 0.39, 7.28, -0.01, 0.65], [106.19, 2.54, 0.37, 7.2, 0.04, 0.72]], "hardest_pull_eV_per_Å": 4.56, "at_a_rise_of_Å": 0.28, "as_F_comes_clear": {"angle_from_the_normal_deg": 58, "kinetic_energy_of_its_sideways_motion_eV": 0.92, "kinetic_energy_of_the_slab_eV": 0.41, "largest_move_of_an_atom_of_the_slab_Å": 0.24}}, "least_energy_of_a_particle_that_could_give_the_kick": {"about": "By the kinematics of one elastic head-on collision, from the r²SCAN threshold. They hold only for one direct hit from behind the atom, as by an electron that has crossed a thin foil, and aren't thresholds for a plasma's ions.", "an_ion_eV": {"He": 15.1, "Ne": 8.67, "Ar": 9.91, "Kr": 14.4, "Xe": 19.6}, "an_electron_keV": 70.2}, "tests_of_the_method": {"The frozen removal energy in r²SCAN on a shifted 2×2 mesh": {"eV": 7.06, "difference_eV": 0.0, "difference_%": 0.0}}, "structure": {"about": "In Å, with atoms counted from 0.", "cell": [[12.857, 0.0, 0.0], [-2.052, 12.692, 0.0], [0.0, 0.0, 22.2]], "symbols": ["O", "O", "O", "O", "Si", "Si", "Si", "Si", "O", "O", "O", "O", "Si", "Si", "Si", "Si", "O", "O", "O", "O", "O", "O", "O", "O", "Si", "Si", "Si", "Si", "O", "O", "O", "O", "Si", "Si", "Si", "Si", "O", "O", "O", "O", "O", "O", "O", "O", "O", "O", "O", "O", "O", "O", "O", "O", "Si", "Si", "Si", "Si", "O", "O", "O", "O", "Si", "Si", "Si", "Si", "O", "O", "O", "O", "O", "O", "O", "O", "Si", "Si", "Si", "Si", "O", "O", "O", "O", "Si", "Si", "Si", "Si", "O", "O", "O", "O", "H", "H", "H", "H", "H", "H", "H", "H", "F", "F", "F", "F", "F", "F", "F", "F"], "positions": [[7.535, 10.621, 3.332], [5.86, 1.102, 3.332], [11.262, 7.448, 3.332], [2.133, 4.275, 3.332], [8.264, 12.061, 3.355], [6.589, 2.542, 3.355], [-0.866, 8.888, 3.355], [2.862, 5.715, 3.355], [9.266, 0.518, 3.774], [5.539, 3.691, 3.774], [10.942, 10.037, 3.774], [1.812, 6.864, 3.774], [3.929, 9.813, 3.843], [2.254, 0.294, 3.843], [7.656, 6.64, 3.843], [11.383, 3.467, 3.843], [5.402, 9.162, 3.898], [1.675, 12.335, 3.898], [9.129, 5.989, 3.898], [0.0, 2.816, 3.898], [4.058, 11.358, 4.29], [2.383, 1.84, 4.29], [7.785, 8.186, 4.29], [11.512, 5.013, 4.29], [6.907, 9.536, 4.345], [5.232, 0.017, 4.345], [10.634, 6.363, 4.345], [1.505, 3.19, 4.345], [9.48, 12.096, 4.414], [7.806, 2.577, 4.414], [0.351, 8.923, 4.414], [4.078, 5.75, 4.414], [9.104, 1.719, 4.848], [5.376, 4.892, 4.848], [10.778, 11.238, 4.848], [1.649, 8.065, 4.848], [2.952, 9.021, 4.866], [-0.775, 12.194, 4.866], [6.68, 5.848, 4.866], [10.407, 2.675, 4.866], [6.927, 10.151, 5.842], [5.252, 0.632, 5.842], [10.654, 6.978, 5.842], [1.525, 3.805, 5.842], [8.911, 1.137, 6.343], [5.183, 4.31, 6.343], [10.585, 10.656, 6.343], [1.456, 7.483, 6.343], [5.642, 8.456, 7.355], [1.915, 11.628, 7.355], [9.368, 5.283, 7.354], [0.239, 2.109, 7.354], [6.388, 9.889, 7.339], [4.713, 0.369, 7.339], [10.115, 6.715, 7.339], [0.985, 3.542, 7.339], [5.351, 11.046, 7.769], [3.676, 1.527, 7.768], [9.078, 7.873, 7.769], [-0.052, 4.7, 7.768], [9.51, 1.283, 7.84], [5.782, 4.456, 7.84], [-1.671, 10.801, 7.839], [2.055, 7.628, 7.839], [10.981, 0.626, 7.92], [7.252, 3.798, 7.92], [-0.201, 10.144, 7.919], [3.526, 6.971, 7.919], [2.195, 9.178, 8.269], [-1.532, 12.352, 8.267], [5.922, 6.006, 8.268], [9.649, 2.833, 8.267], [5.033, 7.341, 8.342], [1.306, 10.514, 8.342], [8.76, 4.168, 8.341], [12.488, 0.995, 8.341], [7.604, 9.926, 8.399], [5.929, 0.407, 8.399], [11.33, 6.752, 8.399], [2.201, 3.579, 8.399], [5.178, 12.255, 8.824], [3.503, 2.736, 8.824], [8.905, 9.082, 8.824], [-0.224, 5.908, 8.823], [8.53, 0.507, 8.854], [4.802, 3.68, 8.854], [10.206, 10.026, 8.853], [1.076, 6.852, 8.853], [8.755, 12.333, 2.0], [7.08, 2.814, 2.0], [-0.375, 9.16, 2.0], [3.353, 5.987, 2.0], [3.405, 9.703, 2.474], [1.73, 0.184, 2.474], [7.132, 6.53, 2.474], [10.859, 3.357, 2.474], [5.067, 7.907, 9.816], [1.34, 11.08, 9.816], [8.796, 4.734, 9.816], [12.526, 1.561, 9.815], [4.957, 11.688, 10.276], [3.282, 2.167, 10.275], [8.684, 8.515, 10.275], [-0.445, 5.34, 10.275]], "held_atoms": [0, 1, 2, 3, 4, 5, 6, 7, 8, 9, 10, 11, 12, 13, 14, 15, 16, 17, 18, 19, 20, 21, 22, 23, 24, 25, 26, 27, 28, 29, 30, 31, 88, 89, 90, 91, 92, 93, 94, 95], "kicked_atoms": [100], "direction_of_the_kick": [-0.141, -0.753, 0.643], "moves_of_over_0.2_Å_by_the_end_of_the_trial_at_8.901_eV": {"O 56": [-0.06, -0.22, 0.09], "O 77": [0.0, -0.2, 0.0], "Si 80": [-0.03, -0.21, 0.07], "O 84": [-0.09, -0.15, -0.11], "F 100": [-0.75, -4.19, 2.58]}}, "run_times": ["r²SCAN relaxation in VASP (104 atoms): 497 s on 32 vCPUs (AMD EPYC).", "single point in VASP (r²SCAN), 9 runs (103 to 104 atoms): 70 to 323 s each on 32 vCPUs (AMD EPYC, Intel Xeon).", "single points of a free atom or molecule in VASP, in several spin states (r²SCAN) (1 atoms): 45 s on 16 vCPUs (AMD EPYC).", "a leg of a r²SCAN trajectory in VASP, 14 runs (104 atoms): 1,673 to 4,950 s each on 32 vCPUs (AMD EPYC, Intel Xeon).", "single points in VASP (r²SCAN, r²SCAN+rVV10, PBEsol, RPBE), 2 runs (103 to 104 atoms): 120 to 203 s each on 32 vCPUs (AMD EPYC).", "single points of a free atom or molecule in VASP, in several spin states (r²SCAN, r²SCAN+rVV10, PBEsol, RPBE) (1 atoms): 59 s on 16 vCPUs (AMD EPYC).", "r²SCAN single point in VASP, with Bader's charges by critic2 (104 atoms): 110 s on 32 vCPUs (AMD EPYC).", "single points in VASP (r²SCAN, HSE06), 2 runs (103 to 104 atoms): 410 to 663 s each on 32 vCPUs (AMD EPYC).", "single points of a free atom or molecule in VASP, in several spin states (r²SCAN, HSE06) (1 atoms): 47 s on 16 vCPUs (AMD EPYC)."]}